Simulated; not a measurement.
{"film": "amorphous In–Si oxide (In:Si = 5:1)", "defect": "one H in an oxygen vacancy", "series": "Single H atoms in oxygen vacancies in amorphous In–Si oxide (In:Si = 5:1), from site to site", "method": "Plane-wave PAW DFT in our DFT code, at the one k-point (¼, ¼, ¼) and at the film's own fixed lattice. r²SCAN found the structures, with the middle of a smooth cutoff at 330 eV in the searches and then at 540 eV. HSE06, DD-PBE0 and HISS are single points at those structures, at 510 eV. DD-PBE0 has 1/ε∞ = 0.274 of exact exchange, by the film's calculated ε∞, and HISS is a double range-separated hybrid. An even number of electrons was relaxed without spin, and then tested for a lower magnetic state in r²SCAN, but in the hybrids only at saddles with a narrow gap. \"HSE06, relaxed\" is no single point, but has each structure converged again in HSE06. At each charge DFT relaxed starting structures about the site, and for a full shell that stayed there a learned potential proposed more. The lowest form at the site was taken, which needn't be the lowest in the cell. Where hops were searched, it then settled, step by step, into any lower minimum that it reaches with its electrons kept, either over less than 0.2 eV or, if that minimum is no hop away, by a way no higher than its lowest hop. Values are for the settled form unless they say otherwise. Only forms with the H on metal were searched, and a hydroxyl beside trapped electrons may lie lower, as one did by 1.1 eV in r²SCAN in a cell of amorphous SnO₂. Further electrons count as the defect's if a metal within 4.2 Å of the H has a good share of them, so their trap may be a new bond beside it. Some starts at −1 moved metals, an O or the H by 1 to 3 Å to make room for one, and how fast such a form arises is unknown. The learned potential followed up only the first round of those starts, and only where that gave a new or lower form. A formation energy has the Fermi level at the conduction edge, counts O from ½O₂ and H from ½H₂ at rest, and has Kumagai and Oba's correction for a charge's images. A level (q/q′) is the Fermi level at which those charges tie. Levels are counted from the same method's conduction edge in the perfect cell, with its atoms at rest, so a negative one is in the gap and a positive one in the band. That edge is at Γ, from a 2×2×2 mesh. Electrons that spread over more than a quarter of the atoms are the band's, and give no value. Atoms' shares and charges, lengths and harmonic wavenumbers are r²SCAN's. A free energy adds the ideal gas and three modes for each atom that comes or goes, and no other change in the film's vibrations or edges. To see whether the glass itself had relaxed, each full shell's form was undone, with any missing O put back in the best of up to 25 holes. A form one hop away wasn't, and may include such a gain. It's the end of one of the lowest few hops, and others may end lower. A metal counts as bonded to O and to H within 2.65 and 2.45 Å for In and 2.15 and 1.95 Å for Si. A bond to O is broken or made if it passes that by 0.15 Å on both sides. Coordinates are in Å from the O, the vacant site, the H or the middle of two H.", "film's_making": "The film is modelled by 6 cubic and periodic cells of 155 atoms, with no surface and no hydrogen of their own. They're fully oxidised (In at +3, Si at +4), so no cation dopes them, and they have no carriers. A learned potential cooled each from a melt, at 30 K/ps from 1,900 to 700 K, at no pressure. Its cations began mixed at random, and cells so small can't show whether they would separate. r²SCAN relaxed the cells to zero pressure, though a cube keeps a shear stress, mostly of 1 to 2 GPa, and aged them: it put a vacancy (neutral, and +2) or a proton at each O, or a hydride beside each metal atom, relaxed, undid that and relaxed again, and kept forms that were over 0.04 eV lower with no O–O or metal–metal bond. A wider search can still find lower ones. A sputtered or ALD film isn't made so, and its structure may differ.", "known_errors": "A random sample of defects was repeated, across some tens of amorphous oxides of In or Sn with various other cations. At the same structures, 34 r²SCAN levels differed in VASP by 0.03 eV, and 70 formation energies by 0.05 (root mean squares; 2 and 4% of the gap). From each method's conduction edge, 136 levels lay on average 0.53 eV higher in r²SCAN than in the RPA with G₀W₀'s edge, and 0.38 higher in HSE06 (20 and 14% of G₀W₀'s gap). DD-PBE0's and HISS's differed from the RPA's by 2 and 4% of it (root mean squares), though their gaps are 19 and 23% wider. None of those was a one-electron level, or that of a hydroxyl's own search. The following tests are of the same methods in amorphous In–Ga–Zn oxides, and not in this film. At 34 sites r²SCAN's search was repeated with twice the effort and another seed. Of their 60 forms, 49 kept their energy within 0.05 eV. Seven came out lower, by up to 0.4 eV (about 30% of r²SCAN's gap), and four higher, by up to 0.75. Forms in five compositions were relaxed again in cells eight times as large, in r²SCAN at the lower cutoff and with no new search. Some bare vacancies then gave their electrons to the band, and fell by 0.4 to 1.5 eV (30% of r²SCAN's gap or more), so the small cell can hold forms that a film wouldn't. They were all three neutral ones whose filled level lay within 0.3 eV of the conduction edge, three of 13 from there to 0.7, and seven of nine at +1 within 0.6, but none of 13 deeper forms. With electrons kept at the defect, 39 levels moved by 0.05 eV (root mean square; 4% of that gap), and 81 formation energies by 0.06, but 20 others, in which more than five atoms move over 0.5 Å, by 0.18 (15%). Those tests were made before starts that rearrange the film were added at −1. With about twice the starts, that form's energy then stayed within 0.05 eV at 11 of 16 sites, fell at two, by up to 0.7 eV (about half of r²SCAN's gap), and rose at three, by up to 0.5. In cells eight times as large, 20 forms with two electrons trapped beside one H were relaxed again too. Five of the nine whose filled level lay over r²SCAN's conduction edge or within 0.3 eV of it gave them to the band, but none of 11 deeper ones. With their electrons kept, their levels moved by 0.05 eV (root mean square; 3% of r²SCAN's gap).", "lab_check": "Nothing that this method gives for defects in this film has been checked against measurements. Against six measured amorphous oxides with Sn or Mg, HSE06's gaps were on average 31% too narrow, and HISS's and DD-PBE0's 12 and 15% off (root mean squares). What follows is of the same method in oxides of In, Ga and Zn alone. We found no measured thermodynamic level or formation energy of this defect in an amorphous film, so those and their trends with composition are unchecked. In crystalline ZnO, r²SCAN makes H on an O site a shallow donor, as is observed. Five of hydrogen's harmonic wavenumbers in crystalline ZnO and In₂O₃ were 5.3% from measured ones in r²SCAN (root mean square, with the stretches' anharmonicity taken out), which just misses our bar of 5%. This defect's two were 8% low and 5% high. HSE06's gap of amorphous InGaZnO₄ is 21% under measured ones, and DD-PBE0's and HISS's are 8 to 9% over.", "cell": {"atoms": "In50 Si10 O95", "side_Å": 12.62, "film's_density_g/cm³": 6.14}, "site": "cell 6, site 103 (In3), an O that was chosen at random, apart from its cell's others", "that_O_in_the_perfect_film": {"its_metals_(and_how_many_O_each_has)": "In at 2.01 Å (5 O), In at 2.09 Å (6 O), In at 2.10 Å (6 O)", "Bader_charge_e": -1.25, "electron's_potential_energy_over_the_mean_at_O_eV": 0.29, "atoms_within_3.5_Å_xyz": "O 0.00 0.00 0.00; In -1.68 1.06 0.34; In 1.58 -0.08 1.36; In -0.17 -1.23 -1.70; O 2.05 -0.72 -1.75; O -0.51 -2.87 -0.04; O 0.38 -1.40 2.56; O 0.99 2.13 1.92; O -0.94 2.61 -1.28; O -2.82 -0.76 0.95; O -2.39 -1.26 -1.73; O 3.00 1.22 0.59; O -0.09 0.00 -3.49"}, "cell's_gap_eV": {"r²SCAN": 1.28, "HSE06": 2.3, "DD-PBE0": 3.24, "HISS": 3.28, "HSE06, relaxed": 2.37}, "calculated_static_permittivity_in_the_correction": 13.7, "charges": [{"charge": "+1", "starting_structures": "28", "hydrogen_is": "H on metal", "hydrogen": [{"nearest_O_Å": 2.58, "its_metals": "In at 1.85 Å (5 O), In at 1.88 Å (5 O)", "Bader_charge_e": -0.44}], "from_the_chosen_site_Å": 0.4, "film's_change": {"furthest_move": "O by 0.88 Å", "move_over_0.5_Å": "2 O", "bonds_broken": "1 In–O", "bonds_made": "1 In–O"}, "atoms_within_3.5_Å_xyz": "H 0.00 0.00 0.00; In -1.26 1.23 0.58; In 0.02 -1.13 -1.50; O 0.68 1.81 1.71; In 1.96 0.00 1.83; O 2.23 -0.57 -1.39; O -0.22 -2.72 0.23; O -2.47 -0.61 1.25; O -2.17 -1.18 -1.49; O -0.63 2.72 -1.01; O 0.57 -1.24 2.74; O -2.91 1.26 -0.70; O 0.19 0.13 -3.24", "H's_wavenumbers_cm⁻¹": [1604, 905, 594], "formation_energy_eV": {"r²SCAN": 2.7, "HSE06": 2.68, "DD-PBE0": 3.1, "HISS": 3.3, "HSE06, relaxed": 2.73}, "of_which_the_images'_correction_in_r²SCAN_eV": 0.1, "a_lower_form_one_hop_away": {"hop": "from H on metal to a hydroxyl", "barrier_in_r²SCAN_eV": 0.96, "formation_energy_eV": {"r²SCAN": 1.72, "HSE06": 1.57, "DD-PBE0": 2.02, "HISS": 2.33, "HSE06, relaxed": 1.59}}, "to_add_for_a_free_energy_eV": {"for its H, against 0.05 bar of H₂": {"100 °C": 0.31}, "note": "Those two gases can't be in equilibrium together. In H₂, water sets a far lower potential for O, which wasn't calculated."}}, {"charge": "0", "starting_structures": "10, of which 8 gave electrons to the conduction band", "hydrogen_is": "H on metal", "hydrogen": [{"nearest_O_Å": 2.593, "its_metals": "In at 1.82 Å (4 O), In at 2.09 Å (5 O), In at 2.35 Å (4 O)", "Bader_charge_e": -0.43}], "trapped_electrons": {"of_the_highest_filled_level": "In with 4 O has 18% (and gains 0.39 e), In with 5 O has 10% (and gains 0.19 e)", "closest_of_those_metals": "In–In at 3.31 Å, against 3.57 in the perfect film"}, "from_the_chosen_site_Å": 0.27, "film's_change": {"furthest_move": "O by 2.84 Å", "move_over_0.5_Å": "9 O and 2 In", "bonds_broken": "10 In–O", "bonds_made": "10 In–O"}, "trapped_electrons'_Kohn–Sham_level_eV": {"r²SCAN": 0.08, "HSE06": -0.3, "DD-PBE0": -1.09, "HISS": -0.7, "HSE06, relaxed": -0.44}, "formation_energy_eV": {"r²SCAN": 3.89, "HSE06": 3.78, "DD-PBE0": 3.85, "HISS": 4.23, "HSE06, relaxed": 3.76}}, {"charge": "−1", "starting_structures": "93, of which 52 gave electrons to the conduction band and 4 trapped their charge elsewhere in the film", "hydrogen_is": "H on metal", "hydrogen": [{"nearest_O_Å": 2.585, "its_metals": "In at 1.80 Å (4 O), In at 2.07 Å (5 O), In at 2.40 Å (4 O)", "Bader_charge_e": -0.43}], "trapped_electrons": {"of_the_highest_filled_level": "In with 4 O has 21% (and gains 0.70 e), In with 5 O has 13% (and gains 0.37 e)", "closest_of_those_metals": "In–In at 2.95 Å, against 3.57 in the perfect film"}, "from_the_chosen_site_Å": 0.34, "film's_change": {"furthest_move": "O by 2.84 Å", "move_over_0.5_Å": "9 O and 2 In", "bonds_broken": "10 In–O", "bonds_made": "10 In–O"}, "atoms_within_3.5_Å_xyz": "H 0.00 0.00 0.00; In -1.43 1.04 0.30; In -0.02 -1.08 -1.77; In 2.00 0.20 1.32; O -0.25 -2.57 0.00; O -0.60 2.31 -1.30; O 2.09 -0.80 -1.65; O 0.67 -1.19 2.45; O -2.53 -0.71 1.01; O -2.22 -1.10 -1.69; O 1.28 2.23 1.84; O -3.09 1.28 -0.90", "H's_wavenumbers_cm⁻¹": [1537, 735, 693], "trapped_electrons'_Kohn–Sham_level_eV": {"r²SCAN": 0.01, "HSE06": -0.44, "DD-PBE0": -1.24, "HISS": -0.85, "HSE06, relaxed": -0.67}, "formation_energy_eV": {"r²SCAN": 4.22, "HSE06": 3.87, "DD-PBE0": 3.53, "HISS": 3.93, "HSE06, relaxed": 3.78}, "of_which_the_images'_correction_in_r²SCAN_eV": 0.08, "to_add_for_a_free_energy_eV": {"note": "Those two gases can't be in equilibrium together. In H₂, water sets a far lower potential for O, which wasn't calculated."}}], "level_(+1/−1)_from_the_conduction_edge_eV": {"r²SCAN": 0.76, "HSE06": 0.59, "DD-PBE0": 0.22, "HISS": 0.32, "HSE06, relaxed": 0.53}, "that_level_with_the_lower_forms_one_hop_away_eV": {"r²SCAN": 1.25, "HSE06": 1.15, "DD-PBE0": 0.76, "HISS": 0.8, "HSE06, relaxed": 1.1}, "stable_charge_at_the_conduction_edge,_before_any_hop": {"r²SCAN": "+1", "HSE06": "+1", "DD-PBE0": "+1", "HISS": "+1", "HSE06, relaxed": "+1"}, "those_methods_agree_on_it": true, "formation_energy_of_this_site's_vacancy_with_no_H,_before_any_settling_elsewhere,_by_charge_eV": {"+2": {"r²SCAN": 1.76, "HSE06": 1.95, "DD-PBE0": 2.8, "HISS": 3.08}, "0": {"r²SCAN": 3.13, "HSE06": 2.89, "DD-PBE0": 2.96, "HISS": 3.35, "HSE06, relaxed": 2.87}}, "energy_of_filling_it_from_H₂,_for_each_H,_with_electrons_at_the_conduction_edge_eV": {"from charge 0 to +1": {"r²SCAN": -0.43, "HSE06": -0.21, "DD-PBE0": 0.13, "HISS": -0.05, "HSE06, relaxed": -0.14}, "from charge +2 to +1": {"r²SCAN": 0.94, "HSE06": 0.73, "DD-PBE0": 0.29, "HISS": 0.22}}, "notes": ["At charge 0, in r²SCAN, HSE06 and relaxed HSE06, the highest filled level lies over the conduction edge or within 0.6 eV of it, so in a larger cell the band may take its electrons.", "At charge 0, the program warns of unconfirmed_state in HSE06, DD-PBE0, HISS and relaxed HSE06.", "At charge −1, in r²SCAN, the highest filled level lies over the conduction edge or within 0.3 eV of it, so in a larger cell the band may take its electrons.", "At charge −1, a start whose charge was trapped further off, and so doesn't count as this defect's, lay 0.3 eV lower in the search.", "At charge −1, the film doesn't go back once the defect is undone, but in r²SCAN stays 0.16 eV over where it began."], "note_on_the_runs": "A run of rough relaxations has up to four, with the time of all and the steps of the longest.", "run_times": ["rough r²SCAN relaxations of a search, in our DFT code, 60 runs (155 atoms): 51 to 1,664 s each on 4 vCPUs (AMD EPYC, AMD EPYC 9755, Intel Xeon).", "relaxations with a learned potential, and not DFT, 2 runs (155 atoms): 6 to 8 s each on one shared H100.", "r²SCAN relaxation and single point, in our DFT code, 6 runs (155 atoms): 182 to 530 s each on 8 vCPUs (AMD EPYC, AMD EPYC 9755, Intel Xeon).", "single points in HSE06, DD-PBE0, HISS, with the search for lower states, in our DFT code, 5 runs (155 atoms): 38 to 190 s each on one H100.", "HSE06 relaxation and single point, in our DFT code, 5 runs (155 atoms): 22 to 83 s each on one H100.", "r²SCAN force constants by finite differences, in our DFT code, 3 runs (155 atoms): 228 to 520 s each on 8 vCPUs (AMD EPYC, AMD EPYC 9755, Intel Xeon).", "the molecule O₂ in each method, in our DFT code (2 atoms): 195 s on 8 vCPUs (AMD EPYC).", "the molecule H₂ in each method, in our DFT code (2 atoms): 158 s on 8 vCPUs (AMD EPYC).", "single points in r²SCAN, HSE06, DD-PBE0, HISS, with the search for lower states, in our DFT code (155 atoms): 106 s on one H100.", "single points in HSE06, with the search for lower states, in our DFT code (155 atoms): 36 s on one H100."]}